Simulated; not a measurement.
{"formula": "Lu2Zn17", "space_group": "R-3m", "property": "Seebeck coefficient against doping and temperature", "of": {"carriers": "holes"}, "method": {"name": "Boltzmann equation at a constant relaxation time, on r²SCAN's bands with spin–orbit coupling", "program": "The DFT code and BoltzTraP2 26.3.1", "known_error": "In our tests on six undoped semimetals at 300 K, it had the wrong sign in four, and missed the measured coefficients by 9 to 177 μV/K. In later tests with the DFT code on ScAs and WSi₂, whose bands overlap by over 1 eV, it had the right signs, and missed their small coefficients by up to 7 μV/K. Our only test on a doped crystal whose bands overlap by over 0.1 eV in r²SCAN was Cu₃SbSe₄, which is really a semiconductor, and there it missed measured coefficients by up to 340 μV/K."}, "notes": ["Each mass is that of one parabolic band with as many holes and the same conductivity or Seebeck coefficient. Those are of the holes alone, and count the undoped crystal's own among them.", "The values without an axis are for grains of all orientations side by side.", "While one sign of carrier conducts, the coefficient depends on how the relaxation time changes with energy, and not on its length. The second set of values has scattering in proportion to the density of states, which in doped crystals missed measurements by more, nearly always falling short, and sometimes had the wrong sign. Among undoped semimetals it had the measured sign in CoSi, NbP, NbAs, TaAs and ScAs, but on r²SCAN's bands not in Fe₂VAl.", "Doping only moves the Fermi level in the static crystal's bands, which is crude at 10²¹ per cm³. Phonon drag and polarons are left out, and whether the crystal can be so doped or so heated isn't calculated."], "caution": "Some of these results are doubtful; see the notes after them.", "values": {"seebeck_coefficient_microvolt_per_K": null}, "structure": {"cell": {"a": 8.789, "c": 12.913}, "sites": [["Lu", "6c", 0, 0, 0.3346], ["Zn", "6c", 0, 0, 0.0998], ["Zn", "9d", 0.5, 0, 0.5], ["Zn", "18f", 0.2987, 0, 0], ["Zn", "18h", 0.1619, 0.8381, 0.4858]], "relaxed_in": "r²SCAN", "starting_structure": "a measured one from the Crystallography Open Database"}, "ground_state": {"method": "r²SCAN", "program": "dft", "energy_above_hull_meV_per_atom": 0, "magnetic_order": "none"}, "notes_on_the_results": {"notes": ["The interpolation misses further points by about 22 meV, which is more than our check allows. So the figures are only a guide, and aren't counted as this crystal's values.", "The undoped crystal's own electrons and holes change the coefficient by 10 μV/K or more up to 10²¹ per cm³ at 300 K, up to 10²¹ at 600 K and up to 10²¹ at 900 K, and the second set's often at heavier doping and lower temperature too. Those values, of which some even have their sign reversed, hang on the overlap, and on giving electrons and holes the same relaxation time. r²SCAN can close a real gap.", "The bands have an overlap of 1.01 eV, against an overlap of 0.77 eV without spin–orbit coupling. A narrow gap or an overlap can change much with the method, and these results with it.", "Within 0.3 eV of their top, the valence bands have maxima at a point near k = (0.28, 0.4, 0.28) (12 valleys), at a point near k = (0, 0, 0.7) (2 valleys, 0.01 eV lower), at a point near k = (0, 0.27, 0.73) (6 valleys, 0.12 eV lower) and at a point near k = (0.02, 0.43, 0.43) (6 valleys, 0.18 eV lower). Here k is in the reciprocal axes of the conventional cell. Valleys with a barrier of under 15 meV between them count as one.", "BoltzTraP2 interpolated the bands from 693 k-points that symmetry leaves distinct, and misses further points in and around the overlap by about 22 meV.", "If the real crystal has a gap, even HSE06 may leave it too narrow or closed, since the structure was relaxed without one, which can move the bonds that set it.", "The undoped values hang on the overlap, and the coefficient above all on the assumption that electrons and holes have the same relaxation time.", "No doping that was calculated gives the coefficient the carriers' own sign, so they have no power factor."]}, "run_times": {"this_property": ["r²SCAN+SOC single point with band energies, 7 runs (19 atoms, 200 k-points): from 46 s (bands at 26 k-points) to 2.5 min (bands at 135 k-points) on 16 vCPUs (Intel Xeon), summing to 13 min.", "BoltzTraP2, band interpolation and Boltzmann transport (19 atoms, 14 bands, 693 irreducible k-points): 14 s on 4 vCPUs (AMD EPYC).", "BoltzTraP2, band interpolation and search for valleys (19 atoms, 14 bands, 693 irreducible k-points): 10 s on 4 vCPUs (AMD EPYC).", "Together these used 3.6 vCPU-hours."]}}